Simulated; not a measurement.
{"formula": "Mg2Zn3SeS4", "space_group": "I-4m2", "property": "relaxed structure and formation energy", "method": {"name": "r²SCAN", "program": "dft", "known_error": "On compounds other than oxides and halides in our tests, it missed measured formation enthalpies by 0.06 eV per atom and volumes by 1.6% on average. Its competing phases and elements may have used any of our builds. Put on one zero, their energies agreed within 0.13 meV per atom in nine of ten, but about one magnetic run in fifty ended in another state."}, "notes": ["A learned potential took the relaxation's first steps, and DFT finished it. No distortion of lower symmetry was looked for, except any that an order of spins or orbitals brings, so the crystal may be unstable against one.", "The hull is built from a list of measured and predicted phases of these elements, in the same method. Most of those were relaxed by a learned potential and then loosely by DFT, which in a few left the potential's cell as it was.", "A label such as Zn1 counts that element's sites, in the structure's order.", "Our list of phases has no other structure of this formula, so none was compared.", "The gap in r²SCAN is typically 20 to 30% too narrow, by our tests."], "values": {"formation_energy_eV_per_atom": -1.192, "energy_above_hull_meV_per_atom": 41, "cohesive_energy_eV_per_atom": 3.41, "band_gap_eV": 2.96, "gap_is_direct": true, "least_direct_gap_eV": 2.96, "density_g_per_cm3": 3.51, "volume_Å3_per_atom": 21.4, "magnetic_order": "none", "dimensions_of_bonding": 3, "is_polar": false, "nearest_neighbours_Å": {"Zn–S": 2.35, "Mg–S": 2.44, "Mg–Se": 2.53}, "neighbours": {"Mg": "2 S at 2.44 Å and 2 Se at 2.53 Å [MgS₂Se₂ tetrahedron, angles 101 to 112°]", "Zn1": "4 S at 2.35 Å [ZnS₄ tetrahedron]", "Zn2": "4 S (2 at 2.35 and 2 at 2.36 Å) [ZnS₄ tetrahedron]", "Se": "4 Mg at 2.53 Å", "S1": "4 Zn at 2.35 Å", "S2": "2 Zn at 2.36 Å and 2 Mg at 2.44 Å"}, "shortest_distances_of_other_pairs_Å": {"Zn–Zn": 3.8, "Mg–Zn": 3.91, "Mg–Mg": 3.92}, "lowest_mixture_of_other_formulas": [{"formula": "MgS", "space_group": "Fm-3m", "share_of_atoms": 0.4, "formation_energy_eV_per_atom": -1.677, "structure_is_from": "the Materials Project"}, {"formula": "ZnS", "space_group": "F-43m", "share_of_atoms": 0.4, "formation_energy_eV_per_atom": -0.982, "structure_is_from": "the Materials Project"}, {"formula": "ZnSe", "space_group": "F-43m", "share_of_atoms": 0.2, "formation_energy_eV_per_atom": -0.851, "structure_is_from": "the Materials Project"}], "energy_above_that_mixture_meV_per_atom": 41}, "structure": {"cell": {"a": 3.917, "c": 27.898}, "sites": [["Mg", "4e", 0, 0, 0.1925], ["Zn", "2a", 0, 0, 0], ["Zn", "4e", 0, 0, 0.4066], ["Se", "2c", 0, 0.5, 0.25], ["S", "4f", 0, 0.5, 0.0467], ["S", "4f", 0, 0.5, 0.6403]], "relaxed_in": "r²SCAN", "before_relaxation": {"source": "a calculated one, made by putting other elements into a structure from the Materials Project or the Crystallography Open Database and relaxing it with the learned potential PET-OMat", "space_group": "I-4m2", "cell": {"a": 3.961, "c": 28.049}, "sites": [["Mg", "4e", 0, 0, 0.1926], ["Zn", "2a", 0, 0, 0], ["Zn", "4e", 0, 0, 0.4062], ["Se", "2c", 0, 0.5, 0.25], ["S", "4f", 0, 0.5, 0.0469], ["S", "4f", 0, 0.5, 0.6407]]}}, "notes_on_the_results": {"notes": ["Through its 2 Se and 2 S, Mg shares corners with 8 Mg (Mg–S/Se–Mg 101 to 114°) and 4 Zn. Through its 4 S, Zn1 shares corners with 12 Zn (Zn–S–Zn 108 to 113°). Through its 4 S, Zn2 shares corners with 4 Mg and 8 Zn (Zn–S–Zn 108 to 113°).", "The formation energy is relative to hcp Mg, hcp Zn, trigonal Se and orthorhombic S₈.", "No moments survive from a start with parallel spins.", "The band gap is direct, at Γ."]}, "run_times": {"relaxation_and_ground_state": ["The learned potential PET-MAD, first guess at the structure, which DFT may not use (10 atoms): 14 s on 4 vCPUs (AMD EPYC).", "r²SCAN single point, 2 runs (10 atoms): 8 s (49 k-points, spin-polarised) and 10 s (200 k-points) on 4 vCPUs (AMD EPYC).", "r²SCAN relaxation (10 atoms, 49 k-points, 3 steps): 8 s on 4 vCPUs (AMD EPYC).", "r²SCAN single point with band energies, 2 runs (10 atoms, 49 k-points): 6 s (bands at 3 k-points) and 17 s (bands at 44 k-points) on 4 vCPUs (AMD EPYC).", "Together these used 4.2 vCPU-minutes."]}}